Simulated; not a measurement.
{"formula": "Hf5Te4", "space_group": "I4/m", "property": "thermal expansion", "method": {"name": "the quasi-harmonic approximation to first order (Grüneisen's relation), by finite displacements in r²SCAN", "program": "The DFT code for the forces and stresses, with our own scripts for the phonons and their sums", "known_error": "In our test of r²SCAN on 24 metals, mostly elements, the mean coefficient near 300 K was typically 10% from the measured one, and nine in ten were within 27%, while along an axis r²SCAN and PBEsol differed by up to 7 × 10⁻⁶/K in seven metals, and by 17 in a layered one."}, "notes": ["The phonons are frozen waves at 3 special wavevectors, in supercells of up to 18 atoms, with the crystal pulled and pushed by up to 0.8%.", "The modes and the stiffness are kept as at 0 K, so above 300 K a real crystal's coefficient usually rises further than these do.", "The full quasi-harmonic approximation, which lets the crystal soften as it swells, is no surer than the first order. Here the full approximation takes each frequency as a straight line in the strain. In our test on seven cubic crystals, a fifth to a third of its rise over the first-order value came from that simplification.", "In our test, a finer set of wavevectors typically moved the Grüneisen parameter of a group of modes by under 0.1, but by up to 0.4, and its mean frequency by up to 6%.", "The listed modes are at the volume of 0 K, and their Grüneisen parameters are for pressure from all sides. A single mode's is less sure than a group's, above all at a low frequency.", "In a metal the axes are much less sure than their mean.", "Left out are defects, melting and other changes of phase, and any anharmonicity beyond the modes' shift with strain.", "A mean coefficient is over the directions, and at one temperature unless a range is named. The bulk moduli are Reuss's bound. Those at 0 and 300 K are the static lattice's at those temperatures' volumes, so they have only the softening that comes from swelling. The modes are grouped by frequency, and their Grüneisen parameters are weighted by heat capacity. Those, the thermal pressures and any compliances are at the volume of 0 K with zero-point motion, and the mean coefficient is the thermal pressure over three times the modulus there.", "Wavevectors q are in the reciprocal axes of the conventional cell. After ≡ comes the shortest equivalent one.", "The values leave out spin–orbit coupling."], "structure": {"cell": {"a": 10.708, "c": 3.802}, "sites": [["Hf", "2a", 0, 0, 0], ["Hf", "8h", 0.3106, 0.3691, 0], ["Te", "8h", 0.0524, 0.2836, 0]], "relaxed_in": "r²SCAN", "starting_structure": "a calculated one from the Materials Project"}, "values": {"mean_linear_expansion_at_300_K_1e-6_per_K": 11.0, "expansion_by_axis_at_300_K_1e-6_per_K": {"a": 9.9, "b": 9.9, "c": 13.2}, "thermal_pressure_by_axis_at_300_K_MPa_per_K": {"a": 2.7, "b": 2.7, "c": 2.8}, "compliances_at_0_K_per_TPa": {"S11 + S12": 8.7, "S13": -4.67, "S33": 13.4}, "mean_linear_expansion_by_temperature_1e-6_per_K": {"100 K": 9.0, "200 K": 10.6, "300 K": 11.0, "400 K": 11.1, "500 K": 11.2, "700 K": 11.4, "1000 K": 11.5, "1300 K": 11.6}, "mean_linear_expansion_from_300_to_1000_K_1e-6_per_K": 11.3, "fully_quasi_harmonic_expansion_at_300_K_1e-6_per_K": 11.7, "electrons_part_of_expansion_1e-6_per_K": 0.1, "mean_gruneisen_parameter_at_300_K": 1.62, "mean_frequency_by_third_of_the_modes_cm-1": {"lowest": 71, "middle": 123, "highest": 165}, "gruneisen_parameter_by_third_of_the_modes": {"lowest": 2.1, "middle": 1.4, "highest": 1.4}, "part_of_mean_expansion_by_third_of_the_modes_1e-6_per_K": {"lowest": 4.9, "middle": 3.1, "highest": 2.9}, "thermal_pressure_at_300_K_MPa_per_K": 2.7, "zero_point_swelling_percent_of_volume": 0.27, "volume_at_300_K_Å3_per_atom": 24.47, "density_at_300_K_g_per_cm3": 10.58, "static_bulk_modulus_GPa": 83, "bulk_modulus_at_0_K_GPa": 82, "bulk_modulus_at_300_K_GPa": 80, "heat_capacity_at_constant_pressure_at_300_K_J_per_K_mol_atoms": 25.0, "specific_heat_at_300_K_J_per_g_K": 0.16, "electrons_part_of_heat_capacity_J_per_K_mol_atoms": 0.4, "calculated_wavevectors": [{"at": "q = (1/2, 1/2, 0)", "percent_of_zone": 25.0, "modes_as_cm-1_and_gruneisen_parameter": [[30, 1.9], [36, 2.0], [48, 2.8], [64, 1.9], [74, 1.3], [77, 1.3], [85, 2.1], [88, 2.0], [90, 1.7], [91, 1.7], [104, 1.9], [106, 1.6], [122, 1.6], [128, 1.3], [129, 1.1], [131, 1.0], [135, 1.5], [146, 1.3], [153, 1.0], [155, 1.1], [158, 1.4], [164, 0.8], [165, 1.1], [167, 1.5], [168, 1.6], [179, 1.63], [183, 1.58]]}, {"at": "q = (0, 0, 1) ≡ (1, 0, 0)", "percent_of_zone": 25.0, "modes_as_cm-1_and_gruneisen_parameter": [[49, 1.2], [51, 1.9], [56, 1.9], [68, 2.3], [68, 2.3], [78, 1.5], [78, 1.5], [83, 1.9], [88, 2.2], [88, 2.2], [105, 1.6], [109, 1.6], [122, 0.6], [122, 1.2], [131, 1.4], [132, 1.5], [132, 1.5], [152, 1.0], [152, 1.0], [153, 1.0], [153, 1.0], [161, 1.3], [162, 1.6], [172, 1.18], [174, 1.56], [174, 1.56], [187, 1.64]]}, {"at": "q = (1/2, 0, 1/2)", "percent_of_zone": 50.0, "modes_as_cm-1_and_gruneisen_parameter": [[47, 5.2], [60, 2.3], [66, 2.8], [73, 1.8], [75, 1.3], [79, 2.2], [92, 2.2], [94, 1.7], [102, 1.6], [103, 1.2], [107, 1.6], [108, 1.3], [119, 1.6], [120, 1.4], [124, 1.1], [128, 1.7], [146, 1.4], [151, 1.1], [152, 1.5], [153, 1.2], [160, 1.1], [164, 1.4], [165, 1.7], [168, 1.5], [173, 1.34], [173, 1.37], [182, 1.42]]}]}, "ground_state": {"method": "r²SCAN", "program": "dft", "energy_above_hull_meV_per_atom": 27, "magnetic_order": "none"}, "notes_on_the_results": {"notes": ["The wavevectors were chosen by the learned potentials PET-OMAD and PET-MAD, which give 9.2 and 10.7 × 10⁻⁶/K for the mean coefficient at 300 K, on structures that the potentials relaxed and DFT didn't. To judge by them, this set may miss the mean coefficient by 0.5 × 10⁻⁶/K, and an axis by 0.7.", "No mode at these wavevectors has a negative Grüneisen parameter.", "In DFT the crystal has no imaginary mode at the wavevectors that were calculated for these numbers, near the volume that zero-point motion gives it. The electrons are smeared by 0.25 eV, which can hide an instability that comes from states near the Fermi level. The crystal is stable throughout the zone in the learned potentials PET-OMAD, PET-MAD and PET-OMat, on structures that the potentials relaxed and DFT didn't.", "A separate calculation of its harmonic spectrum, by frozen waves, found no imaginary mode at its own wavevectors."]}, "run_times": {"this_property": ["The learned potential PET-OMAD, relaxation, and quasi-harmonic phonons in supercells (9-atom unit cell): 1.7 min on 4 vCPUs (AMD EPYC).", "The learned potential PET-MAD, relaxation, and quasi-harmonic phonons in supercells (9-atom unit cell): 2.6 min on 4 vCPUs (AMD EPYC).", "The learned potential PET-OMat, relaxation, and quasi-harmonic phonons in supercells (9-atom unit cell): 1.7 min on 4 vCPUs (AMD EPYC).", "r²SCAN single point, 18 runs (9 atoms, 324 k-points): 33 to 67 s each on 4 vCPUs (Intel Xeon), summing to 14 min.", "r²SCAN single point, 120 runs (18 atoms): from 25 s (72 k-points) to 1.9 min (80 k-points) on 16 vCPUs, summing to 2.0 h.", "Together these used 34 vCPU-hours."]}}